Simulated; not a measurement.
{"formula": "Ba2BiSbO6", "space_group": "C2/m", "property": "self-trapping of a carrier as a small polaron", "of": {"carrier": "electron"}, "method": {"name": "r²SCAN supercell at one k-point, searched from several distortions in PBEsol, with the carrier's self-interaction avoided by taking its energy from an orbital of the distorted, neutral cell and its forces from a run with a twentieth of it", "program": "VASP 6.6.1, with our DFT code for the permittivities", "known_error": "In 34 cases in oxides and halides, of which only three were free holes, it agreed with measurement on whether a carrier traps itself."}, "notes": ["A starting distortion around a single atom was calculated for Bi and Sb, and for no other element.", "Only a few of the crystal's bonds and sites were distorted, so a trap elsewhere isn't ruled out.", "The values leave out spin–orbit coupling.", "The remaining notes are on the crystal's structure and ground state.", "With spin–orbit coupling a gap in r²SCAN is usually too narrow, so it needn't be nearer the real one than the gap without."], "values": {"trapping_energy_eV": 0.0}, "structure": {"cell": {"a": 10.465, "b": 6.041, "c": 6.094, "beta": 125.32}, "sites": [["Ba", "4i", 0.2489, 0, 0.7459], ["Bi", "2a", 0, 0, 0], ["Sb", "2d", 0, 0.5, 0.5], ["O", "4i", 0.2692, 0, 0.2141], ["O", "8j", 0.0294, 0.2666, 0.2999]], "relaxed_in": "r²SCAN", "starting_structure": "a measured one from the Crystallography Open Database"}, "ground_state": {"method": "r²SCAN", "program": "our DFT code", "energy_above_hull_meV_per_atom": 0, "magnetic_order": "none"}, "notes_on_the_results": {"notes": ["The supercell has 60 atoms, and its images lie 10.5 Å apart. In that cell, at one mean-value k-point, away from Γ, VASP relaxed two starting distortions with PBEsol, in which none bound the electron, and then the likeliest of them with r²SCAN. In r²SCAN, at that k-point, the undistorted cell's lowest empty orbital is 38% on Bi, 37% on O and 24% on Sb, counting only what lies within spheres about the atoms, which would miss much of it if it is s-like.", "No self-trapped electron was found. From the likeliest starting structure it spread too far to count as localised in both functionals, even when the forces that it exerts on the atoms were artificially increased. So the trapping energy is given as 0. A large polaron, wider than the cell, isn't ruled out.", "The remaining notes are on the crystal's structure and ground state.", "Without spin–orbit coupling, a wide gap in r²SCAN of an oxide of Bi is typically within about 10% of the measured edge of absorption."]}, "run_times": {"this_property": ["Our DFT code, r²SCAN single point (10 atoms, 4×4×4 k-mesh): 8 s on 4 vCPUs (AMD EPYC).", "Our DFT code, r²SCAN DFPT Γ-point phonons, permittivity and Born charges with their ground state (10 atoms, 4×4×4 k-mesh, further k-points of its own for the field's response): 22 s on 16 vCPUs (AMD EPYC).", "pydefect, finite-size charge corrections: 3 s on 4 vCPUs (AMD EPYC)."]}}